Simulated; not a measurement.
{"formula": "Sb2S3", "space_group": "Pnma", "property": "a dopant's or impurity's charge states, levels and formation energy", "of": {"defect": "interstitial Ti"}, "series": ["Guests between the atoms in Sb2S3 (Pnma)", "Ti between the atoms in different crystals"], "results": {"r²SCAN+rVV10": {"method": {"name": "r²SCAN+rVV10 supercell at one k-point, searched from several starting structures in PBEsol, with more supplied afterwards, corrected for its size, and set against HSE06's band edges, with the energies of the states that are stable or nearly so from a larger supercell of 120 atoms at four k-points", "program": "VASP 6.6.1 for the supercells and the alignment of the band edges, and our DFT code for the host's permittivities, gap in HSE06 and competing phases, with our own scripts for the search, the relaxations and the size correction", "known_error": "As it's run here, against 10 measured levels of interstitials (all in Si or Ge), this method was 0.08 eV off on average, or 7% of the gap (18% at worst), where guessing mid-gap is 27% off. Any that it didn't find in the gap (2) count as at its edge. That passed our mark. The tests of the method as it's run here weren't blind: the calculation, and our rules for which values count, were refined after results on those cases had been seen, though nothing was fitted to them. Formation energies were checked only for 8 interstitial 3d metals in Si, and were 0.43 eV (16%) from measured ones on average, and mostly too low.", "formation_energies": "They are VASP's, all lowered by 0.08 eV, which is our DFT code's difference from it on single points at a charge of +4, each with its own elements. That is because VASP's PAW files here are lighter."}, "values": {"host_band_gap_in_HSE06_eV": 1.83, "stable_charges": [4, 3, 0, -2, -3, -4], "further_charges_may_be_stable": true, "transition_levels": [{"charges": "+4/+3", "above_valence_band_eV": 0.99, "below_conduction_band_eV": 0.84}, {"charges": "+3/0", "above_valence_band_eV": 1.07, "below_conduction_band_eV": 0.76}, {"charges": "0/-2", "above_valence_band_eV": 1.42, "below_conduction_band_eV": 0.41}, {"charges": "-2/-3", "above_valence_band_eV": 1.44, "below_conduction_band_eV": 0.38}, {"charges": "-3/-4", "above_valence_band_eV": 1.47, "below_conduction_band_eV": 0.36}], "formation_energy_with_fermi_level_at_valence_band_top_eV": {"+4": -2.02, "+3": -1.03, "+2": 0.32, "+1": 1.12, "0": 2.17, "-1": 3.59, "-2": 5.0, "-3": 6.45, "-4": 7.92}, "formation_energy_with_fermi_level_in_mid_gap_eV": 1.63, "growth_for_these_energies": {"favours_the_defect": "most", "chemical_potentials_from_elements_at_0_K_eV": {"Ti": -3.5}, "in_equilibrium_with": ["elemental Sb", "solid TiS₂ from the Materials Project"]}, "unpaired_electrons": {"+4": 0, "+3": 1, "0": 0, "-2": 0, "-3": 1, "-4": 0}, "capture_of_a_carrier": {"check_of_the_relaxation_energy": {"method": "r²SCAN+rVV10 in VASP, on its own structures, corrected for each cell's size", "in_the_first_supercell_at_one_k_point_eV": 0.39, "in_120_atoms_with_four_k_points_eV": 0.32, "note": "If the defect's level is nearly degenerate, those four can hide a real Jahn–Teller distortion, and that cell's value may itself be too low."}, "charge_before": 3, "captures": "hole", "zero_phonon_line_eV": 0.99, "relaxation_energy_eV": 0.39, "mean_phonon_energy_meV": 30, "huang_rhys_factor": 13.1, "classical_barrier_to_nonradiative_capture_eV": 0.23, "emission_peak_if_radiative_eV": 0.6, "emission_width_at_300_K_eV": 0.35}}, "bader_charges": {"method": "Bader's partition of r²SCAN+rVV10's density in our DFT code, on VASP's structures and spins, in units of e. They are usually much smaller than formal charges.", "by_the_cell's_charge": {"+4": {"guest": 1.79, "nearest_neighbours": [{"element": "Sb", "count": 1, "mean_charge": 1.16, "in_the_perfect_crystal": 1.29}, {"element": "S", "count": 5, "mean_charge": -0.89, "in_the_perfect_crystal": -0.86}]}, "+3": {"guest": 1.65, "nearest_neighbours": [{"element": "Sb", "count": 1, "mean_charge": 1.13, "in_the_perfect_crystal": 1.29}, {"element": "S", "count": 5, "mean_charge": -0.92, "in_the_perfect_crystal": -0.86}]}, "0": {"guest": 1.78, "nearest_neighbours": [{"element": "S", "count": 5, "mean_charge": -0.9, "in_the_perfect_crystal": -0.86}]}, "−2": {"guest": 1.76, "nearest_neighbours": [{"element": "S", "count": 5, "mean_charge": -0.93, "in_the_perfect_crystal": -0.86}]}, "−3": {"guest": 1.61, "nearest_neighbours": [{"element": "Sb", "count": 1, "mean_charge": 0.08, "in_the_perfect_crystal": 1.29}, {"element": "S", "count": 5, "mean_charge": -0.96, "in_the_perfect_crystal": -0.86}]}, "−4": {"guest": 1.74, "nearest_neighbours": [{"element": "S", "count": 5, "mean_charge": -0.94, "in_the_perfect_crystal": -0.86}]}}}, "second_code": {"method": "Our DFT code repeated the stable states in r²SCAN+rVV10 as single points on VASP's structures and spins, with its own PAW files and its own energies of the elements. It then searched each for a lower electronic state, with the spin free and the atoms held. The structures, the band edges, any change in a larger supercell and any hydrogen-like estimate are taken from the first calculation, so those aren't checked.", "levels_above_valence_band": {"(+4/+3)": {"VASP_eV": 0.99, "dft_eV": 0.98, "difference_as_percent_of_the_gap": -0.4}, "(+3/0)": {"VASP_eV": 1.07, "dft_eV": 1.09, "difference_as_percent_of_the_gap": 1.3}, "(0/−2)": {"VASP_eV": 1.42, "dft_eV": 1.43, "difference_as_percent_of_the_gap": 0.7}, "(−2/−3)": {"VASP_eV": 1.44, "dft_eV": 1.41, "difference_as_percent_of_the_gap": -1.7}, "(−3/−4)": {"VASP_eV": 1.47, "dft_eV": 1.51, "difference_as_percent_of_the_gap": 2.3}}, "formation_energy_from_the_elements_in_mid_gap": {"VASP_eV": -1.79, "dft_eV": -1.87, "difference_as_percent": -4.5}, "search_by_charge": {"+4": "It found no state more than 0.05 eV lower.", "+3": "It found no state more than 0.05 eV lower.", "0": "It found no state more than 0.05 eV lower.", "−2": "It found no state more than 0.05 eV lower.", "−3": "It found no state more than 0.05 eV lower.", "−4": "It found no state more than 0.05 eV lower."}}, "g0w0": {"method": "Our DFT code ran G₀W₀ from r²SCAN, without spin–orbit coupling, on the host's own cell, with a k-mesh of 4×2×2, and on the defect's closed shells, with the supercell's 60 sites and one k-point. A closed shell's quasiparticle gives the level with the atoms held, and our own code corrects that for the cell's size, taking its charge as a point. VASP's energy of the relaxation that follows is added where an electron leaves, and subtracted where one arrives. A level that takes several electrons at once is the mean of its steps. These levels weren't converged in the cell's size or checked against measurements, and a d or f level can depend strongly on the functional from which G₀W₀ starts.", "host's_gap_eV": 1.91, "levels": {"(+4/+3)": {"r²SCAN+rVV10's_level_as_percent_of_HSE06's_gap": 54, "G₀W₀'s_level_above_its_valence_band_eV": 1.09, "as_percent_of_its_gap": 57, "steps": [{"from_charge": 4, "to_charge": 3, "G₀W₀'s_level_with_the_atoms_held_eV": 1.47, "r²SCAN+rVV10's_relaxation_energy_eV": 0.16, "change_in_a_larger_supercell_eV": -0.22}]}, "(−2/−3)": {"r²SCAN+rVV10's_level_as_percent_of_HSE06's_gap": 79, "G₀W₀'s_level_above_its_valence_band_eV": 1.54, "as_percent_of_its_gap": 81, "steps": [{"from_charge": -2, "to_charge": -3, "G₀W₀'s_level_with_the_atoms_held_eV": 1.94, "r²SCAN+rVV10's_relaxation_energy_eV": 0.51, "change_in_a_larger_supercell_eV": 0.11}]}}}}, "HSE06": {"method": {"name": "HSE06 supercell at one k-point, with the atoms relaxed from where r²SCAN+rVV10 left them after a search in PBEsol, and also from where the other hybrid did, and from the structures that were supplied afterwards, and corrected for its size, with r²SCAN+rVV10's changes of energy in a larger supercell of 120 atoms at four k-points", "program": "Our DFT code, after the semilocal runs in VASP 6.6.1, with our own scripts for the search, the relaxations and the size correction", "known_error": "As it's run here, against 9 measured levels of interstitials (all in Si or Ge), this method was 0.13 eV off on average, or 12% of the gap (28% at worst), where guessing mid-gap is 26% off. Any that it didn't find in the gap (2) count as at its edge. That missed our pass mark, since it lacked over a fifth of the levels. It gave no value for 1 more. The tests of the method as it's run here weren't blind: the calculation, and our rules for which values count, were refined after results on those cases had been seen, though nothing was fitted to them."}, "values": {"host_band_gap_eV": 1.84, "stable_charges": [4, 3, -1, -3, -4], "further_charges_may_be_stable": true, "transition_levels": [{"charges": "+4/+3", "above_valence_band_eV": 0.75, "below_conduction_band_eV": 1.08}, {"charges": "+3/-1", "above_valence_band_eV": 1.17, "below_conduction_band_eV": 0.66}, {"charges": "-1/-3", "above_valence_band_eV": 1.42, "below_conduction_band_eV": 0.42}, {"charges": "-3/-4", "above_valence_band_eV": 1.73, "below_conduction_band_eV": 0.1}]}}, "DD-RSH-CAM": {"method": {"name": "DD-RSH-CAM supercell at one k-point, with the atoms relaxed from where r²SCAN+rVV10 left them after a search in PBEsol, and from the structures that were supplied afterwards, and corrected for its size, with r²SCAN+rVV10's changes of energy in a larger supercell of 120 atoms at four k-points", "program": "Our DFT code, after the semilocal runs in VASP 6.6.1, with our own scripts for the search, the relaxations and the size correction", "known_error": "As it's run here, against 9 measured levels of interstitials (all in Si or Ge), this method was 0.23 eV off on average, or 20% of the gap (54% at worst), and mostly too high, where guessing mid-gap is 26% off. Any that it didn't find in the gap (2) count as at its edge. That missed our pass mark, since it lacked over a fifth of the levels. It gave no value for 1 more. The tests of the method as it's run here weren't blind: the calculation, and our rules for which values count, were refined after results on those cases had been seen, though nothing was fitted to them."}, "values": {"host_band_gap_eV": 1.81, "stable_charges": [4, 3, -1, -3], "transition_levels": [{"charges": "+4/+3", "above_valence_band_eV": 0.59, "below_conduction_band_eV": 1.22}, {"charges": "+3/-1", "above_valence_band_eV": 1.15, "below_conduction_band_eV": 0.66}, {"charges": "-1/-3", "above_valence_band_eV": 1.41, "below_conduction_band_eV": 0.4}], "further_charges_may_be_stable": true}}}, "agreement": "The functionals r²SCAN+rVV10, HSE06 and DD-RSH-CAM agree that this defect can turn positive (a donor level) or negative (an acceptor level), but not on its charges: in r²SCAN+rVV10 it is stable at a charge of +4, +3, 0, −2, −3 and −4; in HSE06 at +4, +3, −1, −3 and −4; in DD-RSH-CAM at +4, +3, −1 and −3. A level counts here however deep it is, and needn't dope the crystal. Further charges may be stable in each. Of the levels that can be compared, (+4/+3) differs most: r²SCAN+rVV10, HSE06 and DD-RSH-CAM put it 54%, 41% and 33% of the way up their gaps, and differ by 21% of the gap. These results aren't independent: they share the structures that were supplied, the hybrids otherwise start from r²SCAN+rVV10's structures and spins, or from each other's, and try no other charge, and r²SCAN+rVV10 takes HSE06's band edges. At a charge of 0 their spins differ, with a net moment of 0 μB in r²SCAN+rVV10, 0 μB in HSE06 and 2 μB in DD-RSH-CAM.", "formation_energy_from_the_elements_in_mid_gap": {"about": "The guest comes from its element at 0 K, and any atom that it replaces returns to its own, so no compound limits their chemical potentials. The Fermi level is in the middle of HSE06's gap, and each method has its own lowest charge there. The elements have r²SCAN's structures and magnetic orders in each method, but for weak moments and moves worth under 0.05 eV, and any change that r²SCAN found in a larger supercell is added in each, unless the notes on HSE06 say otherwise. Unless it's noted otherwise, the r²SCAN and rev-vdW-DF2 values are VASP's, shifted by our DFT code's difference from it on single points in r²SCAN. The HSE06 value comes from the same code and supercells as its levels, with no dispersion forces. The rev-vdW-DF2 value comes from single points in VASP on r²SCAN's structures and spins, at each charge within 0.5 eV of the lowest in r²SCAN. HSE06's and rev-vdW-DF2's formation energies haven't been checked against measurements. The charge in mid-gap is +4 in r²SCAN+rVV10, +3 in HSE06, +4 in rev-vdW-DF2. HSE06's value rests on elemental Ti, and a hybrid is poorly suited to a metal with partly filled d bands.", "r²SCAN+rVV10": {"program": "VASP, shifted towards our DFT code", "charge": 4, "energy_eV": -1.87}, "HSE06": {"program": "our DFT code", "charge": 3, "energy_eV": -1.97, "by_charge_with_fermi_level_at_valence_band_top_eV": {"+4": -5.47, "+3": -4.72, "−1": -0.03, "−3": 2.81, "−4": 4.54}}, "rev-vdW-DF2": {"program": "VASP, shifted towards our DFT code", "charge": 4, "energy_eV": -1.59}, "agreement": {"on_the_sign": "they agree", "spread_eV": 0.38, "spread_as_percent_of_the_mean_size": 21}}, "explaining_quantities": {"about": "These are for the first supercell, and the charges that came out stable, except those whose energy is only an estimate. Each functional relaxes from the last one's structure, and stops once it's predicted to gain under 8 meV more (16 in r²SCAN, after its first step), so distances may be a few hundredths of an Å off its own minimum, or still the last one's. One k-point can split bonds that should be equal, by as much as 6% for a soft centre in a narrow gap, and so a splitting of that size doesn't show a real distortion. A guest's move off its site may be false too. Orbitals are Kohn–Sham ones at the supercell's one k-point, which misses the band edges, and count from that functional's own valence-band top with no correction for the cell's charge, so they aren't transition levels. The nearest atoms needn't all be bonded.", "host_band_edges_on_r²SCAN+rVV10's_structure_with_the_mean_potentials_aligned": {"r²SCAN+rVV10": {"valence_band_top_eV": 0.0, "conduction_band_bottom_eV": 1.45}, "HSE06": {"valence_band_top_eV": -0.23, "conduction_band_bottom_eV": 1.6}}, "host_static_permittivity_in_r²SCAN_principal_values": [11.1, 76.5, 126.2], "r²SCAN+rVV10": {"moments_and_shares": "within VASP's atomic spheres", "by_charge": {"+4": {"nearest_atoms_Å": {"S": [2.29, 2.44, 2.44, 2.54, 2.56], "Sb": [2.76]}, "largest_move_of_a_host_atom_Å": 0.77, "the_cell's_moment_μB": 0, "highest_filled_orbital": {"eV": -0.16, "percent_on_the_guest": 1}, "lowest_empty_orbital": {"eV": 1.1, "percent_on_the_guest": 74}}, "+3": {"nearest_atoms_Å": {"S": [2.33, 2.5, 2.51, 2.59, 2.6], "Sb": [2.78]}, "largest_move_of_a_host_atom_Å": 0.76, "the_cell's_moment_μB": 1, "moment_on_the_guest_μB": 0.8, "highest_filled_orbital": {"eV": 0.75, "percent_on_the_guest": 76}, "lowest_empty_orbital": {"eV": 1.41, "percent_on_the_guest": 59}}, "0": {"nearest_atoms_Å": {"S": [2.24, 2.44, 2.46, 2.47, 2.51]}, "largest_move_of_a_host_atom_Å": 2.48, "the_cell's_moment_μB": 0, "highest_filled_orbital": {"eV": 0.42, "percent_on_the_guest": 2}, "lowest_empty_orbital": {"eV": 1.32, "percent_on_the_guest": 73}}, "-2": {"nearest_atoms_Å": {"S": [2.24, 2.39, 2.43, 2.48, 2.48]}, "largest_move_of_a_host_atom_Å": 2.55, "the_cell's_moment_μB": 0, "highest_filled_orbital": {"eV": 0.58, "percent_on_the_guest": 3}, "lowest_empty_orbital": {"eV": 1.52, "percent_on_the_guest": 67}}, "-3": {"nearest_atoms_Å": {"S": [2.39, 2.46, 2.49, 2.55, 2.57], "Sb": [2.72]}, "largest_move_of_a_host_atom_Å": 2.25, "the_cell's_moment_μB": 1, "moment_on_the_guest_μB": 0.79, "highest_filled_orbital": {"eV": 0.93, "percent_on_the_guest": 78}, "lowest_empty_orbital": {"eV": 1.52, "percent_on_the_guest": 48}}, "-4": {"nearest_atoms_Å": {"S": [2.26, 2.43, 2.44, 2.46, 2.51]}, "largest_move_of_a_host_atom_Å": 2.18, "the_cell's_moment_μB": 0, "highest_filled_orbital": {"eV": 0.53, "percent_on_the_guest": 4}, "lowest_empty_orbital": {"eV": 1.47, "percent_on_the_guest": 73}}}}, "HSE06": {"moments_and_shares": "Hirshfeld's and Voronoi's, in our DFT code", "by_charge": {"+4": {"nearest_atoms_Å": {"S": [2.27, 2.42, 2.42, 2.51, 2.54], "Sb": [2.77]}, "largest_move_of_a_host_atom_Å": 0.78, "the_cell's_moment_μB": 0, "highest_filled_orbital": {"eV": -0.17, "percent_on_the_guest": 1}, "lowest_empty_orbital": {"eV": 1.69, "percent_on_the_guest": 48}}, "+3": {"nearest_atoms_Å": {"S": [2.33, 2.52, 2.52, 2.61, 2.61], "Sb": [2.8]}, "largest_move_of_a_host_atom_Å": 0.77, "the_cell's_moment_μB": 1, "moment_on_the_guest_μB": 0.89, "highest_filled_orbital": {"eV": 0.07, "percent_on_the_guest": 51}, "lowest_empty_orbital": {"eV": 1.99, "percent_on_the_guest": 25}}, "-1": {"nearest_atoms_Å": {"S": [2.38, 2.48, 2.5, 2.52, 2.53], "Sb": [2.96]}, "largest_move_of_a_host_atom_Å": 2.59, "the_cell's_moment_μB": 1, "moment_on_the_guest_μB": 0.88, "highest_filled_orbital": {"eV": 0.35, "percent_on_the_guest": 3}, "lowest_empty_orbital": {"eV": 2.0, "percent_on_the_guest": 11}}, "-3": {"nearest_atoms_Å": {"S": [2.39, 2.46, 2.5, 2.55, 2.56], "Sb": [2.72]}, "largest_move_of_a_host_atom_Å": 2.28, "the_cell's_moment_μB": 1, "moment_on_the_guest_μB": 0.86, "highest_filled_orbital": {"eV": 0.49, "percent_on_the_guest": 5}, "lowest_empty_orbital": {"eV": 2.0, "percent_on_the_guest": 7}}, "-4": {"nearest_atoms_Å": {"S": [2.23, 2.43, 2.44, 2.44, 2.47]}, "largest_move_of_a_host_atom_Å": 2.17, "the_cell's_moment_μB": 0, "highest_filled_orbital": {"eV": 0.52, "percent_on_the_guest": 2}, "lowest_empty_orbital": {"eV": 1.96, "percent_on_the_guest": 38}}}}, "DD-RSH-CAM": {"moments_and_shares": "Hirshfeld's and Voronoi's, in our DFT code", "by_charge": {"+4": {"nearest_atoms_Å": {"S": [2.27, 2.42, 2.42, 2.5, 2.53], "Sb": [2.77]}, "largest_move_of_a_host_atom_Å": 0.79, "the_cell's_moment_μB": 0, "highest_filled_orbital": {"eV": -0.18, "percent_on_the_guest": 1}, "lowest_empty_orbital": {"eV": 1.78, "percent_on_the_guest": 36}}, "+3": {"nearest_atoms_Å": {"S": [2.34, 2.52, 2.52, 2.61, 2.61], "Sb": [2.81]}, "largest_move_of_a_host_atom_Å": 0.78, "the_cell's_moment_μB": 1, "moment_on_the_guest_μB": 0.92, "highest_filled_orbital": {"eV": -0.19, "percent_on_the_guest": 4}, "lowest_empty_orbital": {"eV": 2.0, "percent_on_the_guest": 17}}, "-1": {"nearest_atoms_Å": {"S": [2.38, 2.48, 2.5, 2.53, 2.53], "Sb": [2.96]}, "largest_move_of_a_host_atom_Å": 2.58, "the_cell's_moment_μB": 1, "moment_on_the_guest_μB": 0.91, "highest_filled_orbital": {"eV": 0.36, "percent_on_the_guest": 1}, "lowest_empty_orbital": {"eV": 1.98, "percent_on_the_guest": 6}}, "-3": {"nearest_atoms_Å": {"S": [2.39, 2.47, 2.51, 2.55, 2.56], "Sb": [2.78]}, "largest_move_of_a_host_atom_Å": 2.3, "the_cell's_moment_μB": 1, "moment_on_the_guest_μB": 0.9, "highest_filled_orbital": {"eV": 0.48, "percent_on_the_guest": 3}, "lowest_empty_orbital": {"eV": 2.0, "percent_on_the_guest": 3}}}}}, "structure": {"host": {"relaxed_in": "r²SCAN+rVV10", "relaxed_by": "our DFT code", "cell": {"a": 11.467, "b": 3.841, "c": 11.223}, "sites": [["Sb", "4c", 0.029, 0.25, 0.1735], ["Sb", "4c", 0.3524, 0.25, 0.9652], ["S", "4c", 0.0497, 0.25, 0.6223], ["S", "4c", 0.2047, 0.25, 0.3092], ["S", "4c", 0.3759, 0.25, 0.561]], "starting_structure": "a calculated one from the Materials Project"}, "defect_in_r²SCAN+rVV10": {"supercell_vectors_Å": [[0.0, 0.0, -11.223], [0.0, -11.467, 0.0], [-11.522, 0.0, 0.0]], "the_16_nearest_atoms_from_the_guest_by_charge_Å": {"+4": [["S", 0.0, -1.09, 2.02], ["S", 1.84, 1.58, -0.22], ["S", -1.86, 1.57, -0.17], ["S", 1.7, -1.72, -0.79], ["S", -1.71, -1.74, -0.8], ["Sb", -0.02, 0.56, -2.7], ["Sb", 0.01, -3.18, 0.31], ["Sb", 0.02, 2.69, 2.25], ["S", -0.02, 2.91, -3.22], ["S", -3.79, -0.94, 2.0], ["S", 3.81, -0.93, 2.0], ["Sb", 3.87, 0.58, -2.03], ["S", 1.94, -0.08, -4.01], ["Sb", -3.93, 0.57, -2.03], ["S", -1.98, -0.07, -4.02], ["Sb", -1.9, 3.94, -1.14]], "+3": [["S", 0.01, -1.12, 2.04], ["S", 1.87, 1.64, -0.24], ["S", -1.89, 1.64, -0.21], ["S", -1.72, -1.76, -0.81], ["S", 1.75, -1.75, -0.8], ["Sb", -0.01, 0.6, -2.72], ["Sb", 0.02, -3.17, 0.28], ["Sb", 0.03, 2.71, 2.17], ["S", -3.78, -0.93, 1.98], ["S", -0.02, 2.95, -3.24], ["S", 3.83, -0.93, 1.98], ["Sb", 3.87, 0.62, -2.05], ["Sb", -3.91, 0.61, -2.04], ["S", 1.95, -0.04, -4.04], ["S", -1.97, -0.04, -4.04], ["Sb", -1.9, 3.98, -1.16]], "0": [["S", 0.04, 2.0, -1.01], ["S", -1.72, -0.99, -1.43], ["S", -1.71, 0.48, 1.71], ["S", 1.74, -1.05, -1.4], ["S", 1.76, 0.51, 1.71], ["Sb", -0.06, -2.56, 1.68], ["Sb", -1.94, 2.86, 0.99], ["Sb", 1.98, 2.89, 0.99], ["Sb", 1.96, 0.88, -3.1], ["Sb", -1.92, 0.95, -3.12], ["Sb", -3.79, -0.52, 0.14], ["Sb", 3.78, -0.57, 0.21], ["S", 2.36, -3.04, 1.05], ["S", -2.63, -3.01, 0.59], ["S", 0.01, -0.22, -4.3], ["S", 0.02, 3.31, 2.76]], "-2": [["S", -0.03, 2.03, 0.95], ["S", 1.74, -0.92, 1.36], ["S", -1.71, -1.09, 1.35], ["S", 1.6, 0.52, -1.82], ["S", -1.81, 0.45, -1.64], ["Sb", 0.16, -2.56, -1.87], ["Sb", -1.95, 0.94, 2.83], ["Sb", 1.99, 2.85, -1.07], ["Sb", -1.96, 2.92, -1.19], ["Sb", 3.69, -0.48, -0.23], ["Sb", -3.91, -0.51, -0.27], ["S", -2.27, -2.96, -1.33], ["Sb", 1.88, 1.17, 3.29], ["S", 2.75, -2.98, -0.68], ["S", -0.06, -0.16, 4.19], ["S", 3.82, 2.01, 0.61]], "-3": [["S", 0.06, 2.13, -1.08], ["S", -1.73, 0.66, 1.63], ["S", 1.79, 0.63, 1.61], ["S", -1.79, -0.81, -1.62], ["S", 1.79, -0.92, -1.59], ["Sb", -0.23, -2.67, 0.5], ["Sb", -1.87, 3.02, 0.75], ["Sb", 1.91, 3.01, 0.7], ["Sb", 3.74, -0.46, 0.07], ["Sb", -3.78, -0.31, -0.01], ["Sb", 1.95, 1.04, -3.2], ["S", 2.43, -2.91, 0.88], ["Sb", -1.92, 1.11, -3.25], ["S", -2.91, -2.86, 0.45], ["S", 0.06, 3.54, 2.57], ["S", 0.02, -0.08, -4.43]], "-4": [["S", 0.06, 2.02, -1.0], ["S", -1.72, -0.93, -1.44], ["S", 1.78, 0.41, 1.62], ["S", -1.62, 0.45, 1.79], ["S", 1.79, -1.07, -1.39], ["Sb", -0.21, -2.73, 0.76], ["Sb", -1.8, 2.86, 1.23], ["Sb", 1.99, 0.95, -2.86], ["Sb", 2.03, 2.87, 1.12], ["Sb", -3.74, -0.39, 0.17], ["Sb", -1.86, 1.1, -3.21], ["Sb", 3.9, -0.56, 0.23], ["S", 2.46, -3.0, 1.17], ["S", -2.86, -2.94, 0.75], ["S", 0.11, -0.19, -4.23], ["S", -3.8, 2.0, -0.7]]}}}, "notes": {"on all the methods": ["Charges from +4 to −4 were calculated, in a supercell of 60 atoms whose images lie 11.2 Å apart. There, at one mean-value k-point, away from Γ, VASP relaxed 328 defect structures with PBEsol, and then, with r²SCAN+rVV10, the best at each charge that the defect held. A relaxation stops, often at its first step in the second functional, once it is predicted to gain under 4 meV more in the first or 8 meV in the second (16 after its first step), and that gain is counted. One that runs out of steps may have up to 50 meV left. The size correction (after Kumagai and Oba) uses a static permittivity of 11 to 126 by axis. Of the structures in PBEsol, 216 began from random places, at charges of +4, +3, +2, +1, 0, −1, −2, −3 and −4, and 20 of these came to no usable end. An earlier best structure at each such charge was also relaxed further in PBEsol, towards a tolerance of 0.2 meV. Where PBEsol left other forms near the best there, the lowest few were relaxed in r²SCAN+rVV10 too. Last, seven in PBEsol began from the best structure of a nearby charge. That stage, with its finds carried to nearby charges, lowered the first supercell's own state by 0.17 eV at +1, 0.32 eV at 0, 0.10 eV at −1 and 0.21 eV at −3. Since the first supercell's size can decide between close structures, seven more of them, at charges of +4, 0, −3 and −4, were relaxed in r²SCAN+rVV10 in a larger one too. So were three that came of relaxing a winner's structure at a nearby charge in the first supercell, at charges of +1, −1 and −2. For the charge +1 such a structure lies 0.40 eV (22% of HSE06's gap) below the earlier choice there, and 0.07 eV below it in the first supercell. It began from a structure that had won at 0, and takes the earlier one's place in both cells. For the charge 0 such a structure lies 0.31 eV (17% of HSE06's gap) below the earlier choice there, and 0.08 eV above it in the first supercell. It takes that one's place in both cells. For the charge −2 such a structure lies 0.15 eV (8% of HSE06's gap) below the earlier choice there, and about level with it in the first supercell. It began from a structure that had won at 0, and takes the earlier one's place in both cells. Unless it was supplied later, a structure that was replaced didn't go on to the hybrids, in which it could be the lower. After all that, six more structures were supplied, since other runs of ours suggested a lower state or a further stable charge. At −2 there was one from an earlier pass of this study, which only a hybrid had reached. At +1, 0, −1, −3 and −4 there were five that we had reached by relaxations, at this charge or others, from a structure that our searches by DFT had found for another guest in this crystal. Each was relaxed in r²SCAN+rVV10 in the first supercell and, if it was sound there, in the larger one, which decides. That lowered r²SCAN+rVV10's own state by 0.16 eV at +1, 0.20 eV at 0, 0.38 eV at −1, 0.47 eV at −2, 0.66 eV at −3 and 0.85 eV at −4. Each form that we had reached so was also tried in PBEsol at any nearby charge where it seemed promising, and only the best were supplied.", "But for what was supplied, only its likeliest places and some random ones were calculated, so a lower one may have been missed.", "A guest that takes a host atom's site, and leaves that atom between the others, can count as this defect too, but the search often misses such forms. The values aren't compared with those of the two as separate defects, which may cost less.", "Only the nearest neighbours are listed, so longer bonds may be left out.", "Every value leaves out spin–orbit coupling, which in r²SCAN+rVV10 narrows the host's gap by 0.06 eV (4%).", "The host was relaxed with its symmetry kept. On a coarser k-mesh that both codes took, VASP's gap with the supercell's PAW files differs from our DFT code's in HSE06 by −0.042 eV (−2.3%), and in DD-RSH-CAM by −0.082 eV (−4.5%). The conduction-band bottom is set by our DFT code's gap, so depths below it from VASP's cells would change by as much against VASP's own.", "DD-RSH-CAM's share of exact exchange comes from the electronic permittivity in r²SCAN, and wasn't made self-consistent. Fitted to the screening in the random-phase approximation on r²SCAN's bands, its inverse range is 1.24 Å⁻¹.", "The search can still miss a lower structure. In 91 settled defects of a random sample, twelve further random starting structures at each charge that they held lowered the least energy at some Fermi level by over 0.1 eV in 11, in r²SCAN's first supercell. The median of those falls was 0.4 eV (17% of the gap), and the largest 1.9 eV. Counting unstable charges too, 27 of 424 states fell by over 0.1 eV. This record's search had one more round than was tested there, and how often that still misses a structure wasn't measured.", "At a charge of +1, 0, −1 and −3, the search's last stage replaced its earlier state, for a gain of under 0.5 eV. That earlier state could still be the lower in a larger supercell or a hybrid.", "To scale any error here, 0.1 eV is 5.5% of this crystal's gap in HSE06. The tests and other runs of ours that the methods' notes cite mostly used earlier builds of the programs."], "on r²SCAN+rVV10": ["Aligned by the mean electrostatic potential, HSE06's valence-band top lies 0.23 eV below r²SCAN+rVV10's, and its conduction-band bottom 0.15 eV above r²SCAN+rVV10's, whose gap is 1.45 eV with the supercell's settings. Unless it is said below, a deep level stays put while those edges move, so its depth changes by that edge's shift.", "With r²SCAN+rVV10, VASP also relaxed the states that are stable or nearly so in a larger supercell, of 120 atoms whose images lie 16.0 Å apart, and corrected them likewise. That changed their energies by +0.47 eV at +4, +0.25 eV at +3, +0.25 eV at +3 with the electron trapped, +0.08 eV at +2, −0.10 eV at +1, −0.07 eV at 0, +0.03 eV at −1, +0.02 eV at −2, +0.13 eV at −3 and +0.25 eV at −4. In that cell they and the perfect crystal were last relaxed with four k-points in place of one, which by itself changed their energies by up to 0.01 eV, except that a state with a trapped or a widely spread carrier kept one, and takes that change from a state without it. The results include those changes, while the structures and the relaxation that follows a capture are the first cell's. Any other charge takes the change of the nearest one that was repeated without a trapped carrier, or of that one's earlier structure where the larger cell chose another. Counting from the valence-band top, and with the structures that the larger cell chose, the first cell alone gave (+4/0) at 1.18 eV; (0/−1) at 1.32 eV; (−1/−4) at 1.37 eV. A still larger cell might move (+4/+3), (+3/0), (−2/−3), (−3/−4) and the formation energy by up to as much again, either way.", "The level (+3/0) takes more than one electron at once (negative U), and there the charge +2 lies 0.28 eV higher and +1 lies 0.02 eV higher. The level (0/−2) takes more than one electron at once, but there the charge −1 lies 0.00 eV higher, so near that a negative U isn't shown.", "At a charge of +4, it has 5 S at 2.29 to 2.56 Å and 1 Sb at 2.76 Å, and one Sb atom has moved 0.8 Å away from it. At a charge of +3, with one unpaired electron and 80% of the atoms' spin on one Ti, it has 5 S at 2.33 to 2.60 Å and 1 Sb at 2.78 Å, and one Sb atom has moved 0.8 Å away from it. At a charge of 0, it has 5 S at 2.24 to 2.51 Å, and one Sb atom has moved 2.5 Å away from it. At a charge of −2, it has 5 S at 2.24 to 2.48 Å, and one Sb atom has moved 2.6 Å away from it. At a charge of −3, with one unpaired electron and 81% of the atoms' spin on one Ti, it has 5 S at 2.39 to 2.57 Å and 1 Sb at 2.72 Å, and one Sb atom has moved 2.2 Å away from it.", "From its element at 0 K, whatever else that would form, it costs 3.50 eV less.", "At a charge of +3 the defect can capture a hole from the valence-band top, which frees 0.99 eV. The atoms then move, by 1.8 amu^½ Å in mass-weighted distance, and give 0.39 eV to phonons, so the emission peaks at 0.60 eV. Of that relaxation, 0.25 eV is the correction for the cell's size, mostly for the ions' polarisation beyond it. The motion and its forces are only those within the cell. By the forces that set off that motion, the phonons' mean energy is 30 meV, and so the Huang–Rhys factor is 13. That makes the band 0.26 eV wide at half its height in the cold, and 0.35 eV at 300 K. The two states' parabolas cross 0.23 eV up, which is the classical barrier to capture without light. Any error in HSE06's gap passes into these energies. Stiff modes rule the phonons' mean energy, so the Huang–Rhys factor is a lower bound. This isn't the light of a transition within Ti's own d or f shells, which wasn't calculated. In our tests of an earlier version of this method in GaN, emission peaks were 0.15 to 0.9 eV too low, or 4 to 26% of its gap.", "At a charge of −2 and −4 at least one starting structure didn't settle, or moved atoms too far out for this cell, and is left out. Where Ti has a partly filled d or f shell, its levels are less sure, since r²SCAN misplaces such a shell. The study stops at a charge of −4, though the defect may have room for more electrons. So a level may be missing, and the formation energy too high where the Fermi level is high.", "With the Fermi level less than 0.50 eV above the valence-band top its energy is below zero, so it would form until it had pushed the Fermi level back.", "The charge −3 is stable by only 0.01 eV, which is within this method's error, so it may not be stable at all. Its structure at a charge of −4 isn't described here, and may differ by bonds that are broken or made.", "The chemical potentials rest on energies at 0 K in r²SCAN+rVV10, by our DFT code, of the elements, the host and any competing phases, each relaxed within its symmetry and searched for lower magnetic states in small cells. Those phases were picked from lists of known and predicted crystals by earlier calculations and learned potentials' estimates, so one may have been missed. Unmeasured cells that seem to be only the host with a little of the guest weren't counted.", "At a charge of 0, −2 and −3 it has in effect taken one Sb's site in the first supercell, so the atom without a site is the host's."], "on HSE06": ["Our DFT code then relaxed the perfect cell and 21 of the defect's structures in HSE06, on the same lattice but without dispersion forces. The perfect cell's atoms moved by up to 0.03 Å, which gained 0.14 eV, and the defect's structures were given the same moves beforehand. The valence-band top and the gap of 1.84 eV are HSE06's by our DFT code for the crystal's own cell, whose atoms were relaxed likewise, but on a k-mesh and with its symmetry kept. That widened the gap by 0.01 eV.", "At each structure's end our DFT code searched for a lower electronic state, with the net spin free. The atoms were held in that search, so it can miss a state that is lower only once they have moved. For the states that count it found none more than 0.03 eV lower.", "At a charge of 0 the defect was also relaxed from the structure and spin that it has in DD-RSH-CAM, which gave no clearly lower state that it holds tightly. At a charge of −2 the defect was also relaxed from the structure and spin that it has in DD-RSH-CAM, which gave the state that counts, whose gain on relaxing is from there. Last, this hybrid relaxed the defect straight from each supplied structure. At −1, −3 and −4 that gave the state that counts, whose gain on relaxing is from there. At +1, 0 and −2 that gave no clearly lower state that is counted.", "With r²SCAN+rVV10, VASP also relaxed the states that are stable or nearly so in a larger supercell, of 120 atoms whose images lie 16.0 Å apart, and corrected them likewise. That changed their energies by +0.47 eV at +4, +0.25 eV at +3, +0.08 eV at +2, −0.10 eV at +1, −0.07 eV at 0, +0.03 eV at −1, +0.02 eV at −2, +0.13 eV at −3 and +0.25 eV at −4. In that cell they and the perfect crystal were last relaxed with four k-points in place of one, which by itself changed their energies by up to 0.01 eV, except that a state with a trapped or a widely spread carrier kept one, and takes that change from a state without it. HSE06 wasn't run in that cell, and its energies at those charges are given the same changes. A still larger cell might move a level by up to as much again, either way. Any other charge takes the change of the nearest one that was repeated without a trapped carrier, or of that one's earlier structure where the larger cell chose another. Where its own electron is spread and not trapped, that state takes the change of the one without it. But the hybrid's state takes −0.16 eV at +1 and −0.22 eV at 0 instead, which is r²SCAN+rVV10's change for another of its structures or spins.", "As the Fermi level rises through the gap, the defect's charge goes from +4 to +3, then −1, then −3, then −4. (+4/+3) lies 0.75 eV above the valence-band top and 1.08 eV below the conduction-band bottom. (+3/−1) lies 1.17 eV above the valence-band top and 0.66 eV below the conduction-band bottom. It takes more than one electron at once (negative U), and there the charge +2 lies 0.20 eV higher, +1 lies 0.19 eV higher and 0 lies 0.08 eV higher. (−1/−3) lies 1.42 eV above the valence-band top and 0.42 eV below the conduction-band bottom. It takes more than one electron at once (negative U), and there the charge −2 lies 0.39 eV higher. (−3/−4) lies 1.73 eV above the valence-band top and 0.10 eV below the conduction-band bottom.", "Counting from the valence-band top, the study from r²SCAN+rVV10's energies, in HSE06's gap of 1.83 eV on r²SCAN's structure, has (+4/+3) at 0.99 eV; (+3/0) at 1.07 eV; (0/−2) at 1.42 eV; (−2/−3) at 1.44 eV; (−3/−4) at 1.47 eV.", "At a charge of +4, it has 5 S at 2.27 to 2.54 Å, and one Sb atom has moved 0.8 Å away from it. At a charge of +3, with one unpaired electron and 85% of the atoms' spin on one Ti, it has 5 S at 2.33 to 2.61 Å and 1 Sb at 2.80 Å, and one Sb atom has moved 0.8 Å away from it. At a charge of −1, with one unpaired electron and 83% of the atoms' spin on one Ti, it has 5 S at 2.38 to 2.53 Å, and one Sb atom has moved 2.6 Å away from it. At a charge of −3, with one unpaired electron and 83% of the atoms' spin on one Ti, it has 5 S at 2.39 to 2.56 Å and 1 Sb at 2.72 Å, and one Sb atom has moved 2.3 Å away from it. At a charge of −4, it has 5 S at 2.23 to 2.47 Å, and one Sb atom has moved 2.2 Å away from it.", "At a charge of 0 it can rearrange, but the best such structure that was found misses being stable by 0.08 eV where it comes nearest: it has 5 S at 2.26 to 2.56 Å, and one Sb atom has moved 2.4 Å away from it.", "The defect's own relaxation in HSE06 gained 0.06 eV at +4, 0.02 eV at +3, 0.04 eV at +2, 0.04 eV at +1, 0.03 eV at 0, 0.12 eV at −1, 0.02 eV at −2, 0.06 eV at −3 and 0.15 eV at −4.", "The following capture's numbers are only for information, and aren't settled, since one of its two states isn't counted as stable. At a charge of −3 the defect can capture a hole from the valence-band top, which frees 1.03 eV. The atoms then move, by 23.8 amu^½ Å in mass-weighted distance, and give 0.25 eV to phonons, so the emission peaks at 0.78 eV. Of that relaxation, 0.10 eV is the correction for the cell's size, mostly for the ions' polarisation beyond it. The motion and its forces are only those within the cell. Any error in HSE06's gap passes into these energies. So this capture's relaxation may include a step from one well to another, which one pair of parabolas doesn't describe, and no phonon energy, Huang–Rhys factor, barrier or width is given. This capture is at the level (−2/−3), 1.03 eV above the valence-band top and 0.81 eV below the conduction-band bottom. That isn't among the levels above, since the state at a charge of −2 misses being stable by 0.39 eV where it comes nearest. In that state, it has 5 S at 2.21 to 2.48 Å, and one Sb atom has moved 2.6 Å away from it.", "At a charge of −2 and −4 at least one starting structure didn't settle, or moved atoms too far out for this cell, and is left out. Where Ti has a partly filled d or f shell, its levels are less sure, since its starting structures and spins come mostly from semilocal functionals, and a hybrid too can misplace such a shell. That near the conduction-band bottom, and at so high a charge, (−3/−4) may not lie in the gap at all, given the error of the correction for the cell's size. The study stops at a charge of −4, though the defect may have room for more electrons. So a level may be missing where the Fermi level is high.", "At a charge of −1 and −3 it has in effect taken one Sb's site in the first supercell, so the atom without a site is the host's.", "At a charge of −4 it has pushed one Sb so far that it may have taken that atom's site, and left that atom as the interstitial. The two may then cost less apart."], "on DD-RSH-CAM": ["Our DFT code then relaxed the perfect cell and 19 of the defect's structures in DD-RSH-CAM, on the same lattice but without dispersion forces. The perfect cell's atoms moved by up to 0.03 Å, which gained 0.10 eV, and the defect's structures were given the same moves beforehand. The valence-band top and the gap of 1.81 eV are DD-RSH-CAM's by our DFT code for the crystal's own cell, whose atoms were relaxed likewise, but on a k-mesh and with its symmetry kept. That widened the gap by 0.01 eV. DD-RSH-CAM's share of exact exchange falls from 100% at short range to 9% at long range, which is the inverse of the crystal's electronic permittivity, and is half way between at 0.4 Å.", "At each structure's end our DFT code searched for a lower electronic state, with the net spin free. The atoms were held in that search, so it can miss a state that is lower only once they have moved. At a charge of −2 the state that counts is that search's, with no net spin, and lies 0.76 eV below the state with two unpaired electrons from which the search began, which is part of its gain on relaxing.", "Last, this hybrid relaxed the defect straight from each supplied structure. At −1, −3 and −4 that gave the state that counts, whose gain on relaxing is from there. At +1, 0 and −2 that gave no clearly lower state that is counted.", "With r²SCAN+rVV10, VASP also relaxed the states that are stable or nearly so in a larger supercell, of 120 atoms whose images lie 16.0 Å apart, and corrected them likewise. That changed their energies by +0.47 eV at +4, +0.25 eV at +3, +0.08 eV at +2, −0.10 eV at +1, −0.07 eV at 0, +0.03 eV at −1, +0.02 eV at −2, +0.13 eV at −3 and +0.25 eV at −4. In that cell they and the perfect crystal were last relaxed with four k-points in place of one, which by itself changed their energies by up to 0.01 eV, except that a state with a trapped or a widely spread carrier kept one, and takes that change from a state without it. DD-RSH-CAM wasn't run in that cell, and its energies at those charges are given the same changes. A still larger cell might move a level by up to as much again, either way. Any other charge takes the change of the nearest one that was repeated without a trapped carrier, or of that one's earlier structure where the larger cell chose another. Where its own electron is spread and not trapped, that state takes the change of the one without it. But the hybrid's state takes −0.16 eV at +1 and −0.22 eV at 0 instead, which is r²SCAN+rVV10's change for another of its structures or spins.", "As the Fermi level rises through the gap, the defect's charge goes from +4 to +3, then −1, then −3. (+4/+3) lies 0.59 eV above the valence-band top and 1.22 eV below the conduction-band bottom. (+3/−1) lies 1.15 eV above the valence-band top and 0.66 eV below the conduction-band bottom. It takes more than one electron at once (negative U), and there the charge +2 lies 0.21 eV higher, +1 lies 0.36 eV higher and 0 lies 0.18 eV higher. (−1/−3) lies 1.41 eV above the valence-band top and 0.40 eV below the conduction-band bottom. It takes more than one electron at once (negative U), and there the charge −2 lies 0.55 eV higher.", "Counting from the valence-band top, the study from r²SCAN+rVV10's energies, in HSE06's gap of 1.8 eV, has (+4/+3) at 0.99 eV; (+3/0) at 1.07 eV; (0/−2) at 1.42 eV; (−2/−3) at 1.44 eV; (−3/−4) at 1.47 eV. That puts (+4/+3) 0.84 eV, (+3/0) 0.76 eV, (0/−2) 0.41 eV, (−2/−3) 0.38 eV and (−3/−4) 0.36 eV below HSE06's conduction-band bottom.", "At a charge of +4, it has 5 S at 2.27 to 2.53 Å, and one Sb atom has moved 0.8 Å away from it. At a charge of +3, with one unpaired electron and 87% of the atoms' spin on one Ti, it has 5 S at 2.34 to 2.61 Å and 1 Sb at 2.81 Å, and one Sb atom has moved 0.8 Å away from it. At a charge of −1, with one unpaired electron and 85% of the atoms' spin on one Ti, it has 5 S at 2.38 to 2.53 Å, and one Sb atom has moved 2.6 Å away from it. At a charge of −3, with one unpaired electron and 87% of the atoms' spin on one Ti, it has 5 S at 2.39 to 2.56 Å and 1 Sb at 2.78 Å, and one Sb atom has moved 2.3 Å away from it.", "At a charge of −4 it can rearrange, but the best such structure that was found misses being stable by 0.08 eV where it comes nearest: it has 5 S at 2.23 to 2.46 Å, and one Sb atom has moved 2.2 Å away from it.", "The defect's own relaxation in DD-RSH-CAM gained 0.06 eV at +4, 0.03 eV at +3, 0.05 eV at +2, 0.03 eV at +1, 0.06 eV at 0, 0.10 eV at −1, 0.81 eV at −2, 0.05 eV at −3 and 0.11 eV at −4.", "The following capture's numbers are only for information, and aren't settled, since one of its two states isn't counted as stable. At a charge of −1 the defect can capture a hole from the valence-band top, which frees 0.97 eV. Its luminescence isn't settled, since in one parabola the forces would account for under half of the relaxation within the cell (as where a bond forms or breaks, or more rarely where one k-point sets the two states' unlike orientations apart in energy), so these numbers are only for information. The atoms then move, by 21.2 amu^½ Å in mass-weighted distance, and give 0.30 eV to phonons, so the emission peaks at 0.67 eV. Of that relaxation, 0.08 eV is the correction for the cell's size, mostly for the ions' polarisation beyond it. The motion and its forces are only those within the cell. Any error in DD-RSH-CAM's gap passes into these energies. So this capture's relaxation may include a step from one well to another, which one pair of parabolas doesn't describe, and no phonon energy, Huang–Rhys factor, barrier or width is given. This capture is at the level (0/−1), 0.97 eV above the valence-band top and 0.84 eV below the conduction-band bottom. That isn't among the levels above, since the state at a charge of 0 misses being stable by 0.18 eV where it comes nearest. In that state, with two unpaired electrons and 71% of the atoms' spin on one Ti and one Sb, it has 5 S at 2.37 to 2.55 Å and 1 Sb at 2.79 Å, and one Sb atom has moved 2.3 Å away from it.", "At a charge of −2 and −4 at least one starting structure didn't settle, or moved atoms too far out for this cell, and is left out. Where Ti has a partly filled d or f shell, its levels are less sure, since its starting structures and spins come mostly from semilocal functionals, and a hybrid too can misplace such a shell.", "The search was cut short on the side of more negative charges, so one that isn't counted may be stable near the conduction band.", "At a charge of −1 and −3 it has in effect taken one Sb's site in the first supercell, so the atom without a site is the host's."]}, "run_times": ["HSE06 single point, with a search for lower states, in our DFT code (60 atoms): 154 s on 8 vCPUs (AMD EPYC).", "HSE06 relaxation, with a search for lower states, in our DFT code, 17 runs (60 to 61 atoms): 137 to 2,273 s each on 8 vCPUs (AMD EPYC, Intel Xeon).", "HSE06 band edges of the host in our DFT code, 2 runs (20 atoms): 23 to 29 s each on 16 vCPUs (AMD EPYC).", "HSE06 relaxation of the host's own cell in our DFT code (20 atoms): 162 s on 8 vCPUs (Intel Xeon).", "DD-RSH-CAM single point, with a search for lower states, in our DFT code (60 atoms): 320 s on 8 vCPUs (Intel Xeon).", "DD-RSH-CAM relaxation, with a search for lower states, in our DFT code, 16 runs (60 to 61 atoms): 221 to 8,378 s each on 8 vCPUs (AMD EPYC, Intel Xeon).", "DD-RSH-CAM band edges of the host in our DFT code, 2 runs (20 atoms): 34 to 42 s each on 16 vCPUs (AMD EPYC).", "DD-RSH-CAM relaxation of the host's own cell in our DFT code (20 atoms): 129 s on 8 vCPUs (AMD EPYC).", "HSE06 relaxation, with a search for lower states, in our DFT code, 7 runs (60 to 61 atoms): 16 to 33 s each on one H100.", "HSE06 single point, with a search for lower states, in our DFT code (61 atoms): 14 s on one H100.", "DD-RSH-CAM relaxation, with a search for lower states, in our DFT code, 6 runs (61 atoms): 22 to 54 s each on one H100.", "DD-RSH-CAM single point, with a search for lower states, in our DFT code (61 atoms): 45 s on one H100.", "HSE06 single point of a reference in our DFT code (2 atoms): 21 s on 8 vCPUs (AMD EPYC).", "r²SCAN+rVV10 single point, with a search for lower states, in our DFT code, 7 runs (60 to 61 atoms): 33 to 142 s each on 8 vCPUs (AMD EPYC, AMD EPYC 9755).", "r²SCAN+rVV10 single point of a reference in our DFT code (2 atoms): 5 s on 8 vCPUs (AMD EPYC).", "G₀W₀ of the host in our DFT code (20 atoms): 157 s on 16 vCPUs (Intel Xeon).", "G₀W₀ of a doped supercell in our DFT code, 2 runs (61 atoms): 63 to 75 s each on 16 vCPUs (AMD EPYC)."]}